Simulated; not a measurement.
{"formula": "KLaSi(CN2)4", "space_group": "P2_12_12", "property": "electronic permittivity and Born charges", "method": {"name": "HSE06 perturbation theory, with the ions held, on the structure from r²SCAN", "program": "dft", "known_error": "In our tests of HSE06 on 19 crystals without moments, the electronic permittivity was typically 2% from the measured one, and at worst 35% too low."}, "notes": ["The indices and the reflectance, at normal incidence, hold well below the gap and above the vibrations, and the polarisability is by Clausius and Mossotti's relation. A single permittivity is a mean over directions, and the single index and the reflectance follow from the mean electronic permittivity. The principal indices are listed lowest first, and the birefringence is their spread.", "Tensors have x along a and y in the plane of a and b, and a Born tensor is that of the atom at its site's listed position, with a row for each direction of the field. An element's sites are numbered in the structure's order.", "The structure's stability wasn't tested in HSE06.", "The remaining notes are on the crystal's structure and ground state.", "The gap in r²SCAN is typically 20 to 30% too narrow, by our tests."], "values": {"electronic_permittivity": 2.95, "refractive_index": 1.72, "principal_refractive_indices": [1.576, 1.656, 1.904], "birefringence": 0.329, "reflectance_below_the_gap": 0.07, "electronic_polarisability_Å3_per_formula_unit": 23.4, "electronic_permittivity_tensor": [[2.74, 0, 0], [0, 3.63, 0], [0, 0, 2.48]], "born_charges_e": [{"site": "K", "mean": 1.16, "tensor": [[1.2, 0.08, 0], [0.1, 1.28, 0], [0, 0, 0.98]]}, {"site": "La", "mean": 4.73, "tensor": [[4.63, -0.24, 0], [0.27, 5.22, 0], [0, 0, 4.35]]}, {"site": "Si", "mean": 3.74, "tensor": [[3.46, -0.11, 0], [0.36, 4.73, 0], [0, 0, 3.02]]}, {"site": "C1", "mean": 1.63, "tensor": [[1.1, -2.03, -0.46], [-1.66, 3.51, 0.81], [-0.32, 0.7, 0.27]]}, {"site": "C2", "mean": 1.55, "tensor": [[1.19, 1.99, 0.37], [1.79, 3.24, 0.65], [0.27, 0.56, 0.22]]}, {"site": "N1", "mean": -2.3, "tensor": [[-1.7, 1.6, 0.14], [1.3, -3.57, -0.32], [0.11, -0.32, -1.62]]}, {"site": "N2", "mean": -2.27, "tensor": [[-2.01, -1.43, -0.01], [-1.49, -3.29, -0.24], [-0.01, -0.24, -1.5]]}, {"site": "N3", "mean": -1.7, "tensor": [[-1.58, 1.34, -0.32], [1.29, -2.78, 0.46], [-0.28, 0.44, -0.74]]}, {"site": "N4", "mean": -1.72, "tensor": [[-1.65, 1.33, 0.3], [1.34, -2.72, -0.56], [0.21, -0.46, -0.8]]}]}, "structure": {"cell": {"a": 7.581, "b": 9.511, "c": 6.901}, "sites": [["K", "2a", 0, 0, 0.0812], ["La", "2b", 0, 0.5, 0.7409], ["Si", "2b", 0, 0.5, 0.2473], ["C", "4c", 0.1709, 0.2707, 0.3643], ["C", "4c", 0.2141, 0.7, 0.1258], ["N", "4c", 0.0999, 0.3873, 0.4059], ["N", "4c", 0.1365, 0.5858, 0.0873], ["N", "4c", 0.2106, 0.3073, 0.8462], ["N", "4c", 0.2364, 0.1604, 0.3291]], "relaxed_in": "r²SCAN", "starting_structure": "a calculated one from the Materials Project"}, "ground_state": {"method": "r²SCAN", "program": "dft", "energy_above_hull_meV_per_atom": 27, "magnetic_order": "none"}, "run_times": {"this_property": ["HSE06 single point (30 atoms, 8 k-points): 22 s on 16 vCPUs (AMD EPYC).", "HSE06 DFPT permittivity and Born charges with their ground state (30 atoms, 8 k-points, further k-points of its own for the field's response): 73 s on 16 vCPUs (AMD EPYC).", "Together these used 25 vCPU-minutes."]}}